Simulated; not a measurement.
{"formula": "Ca2PtSn", "space_group": "P2_1/m", "property": "band gap", "method": {"name": "HSE06, without phonons or spin–orbit coupling", "program": "dft", "known_error": "In our tests HSE06 closed several narrow gaps, of up to 0.3 eV, and an optical one of 0.75 eV. A zero can also be false where the real crystal has a lower symmetry."}, "caution": "The crystal's structure or ground state is in some doubt; see the notes after the results.", "values": {"band_gap_eV": 0.0, "band_gap_with_spin_orbit_eV": null}, "structure": {"cell": {"a": 5.637, "b": 4.75, "c": 8.399, "beta": 103.89}, "sites": [["Ca", "2e", 0.1994, 0.25, 0.4373], ["Ca", "2e", 0.7328, 0.25, 0.9192], ["Pt", "2e", 0.1746, 0.25, 0.7812], ["Sn", "2e", 0.6468, 0.25, 0.2729]], "relaxed_in": "r²SCAN", "starting_structure": "a guess, made by putting other elements into a known structure and scaling its cell"}, "ground_state": {"method": "r²SCAN", "program": "dft", "energy_above_hull_meV_per_atom": 112, "band_gap_eV": 0.0, "band_gap_with_spin_orbit_eV": 0.0, "magnetic_order": "none"}, "notes_on_the_results": {"notes": ["HSE06 with spin–orbit coupling wasn't run, since so plain a metal would have no gap with it either.", "The remaining notes are on the crystal's structure and ground state.", "Started from a learned potential's guess instead, DFT relaxes the crystal into another form, with space group P2_1/m and 26.88 Å³ per atom, which is 6 meV per atom lower, and which the energy above the hull doesn't count."]}, "run_times": {"this_property": ["HSE06 single point with band energies (8 atoms, 80 k-points, bands at 10 k-points): 25 s on 16 vCPUs (AMD EPYC)."]}}